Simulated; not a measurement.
{"formula": "Hf2ZrNi2Pd2P4", "space_group": "Pm", "property": "Bader charges", "method": {"name": "r²SCAN, with Bader's analysis of the density", "program": "our DFT code", "known_error": "In our tests on over 100 crystals, our DFT code's and VASP's mean charges of an element differed by 0.01 e in the median, and by about 0.3 e at most, in perchlorates, where our DFT code's match a calculation with all the electrons."}, "notes": ["Sites are numbered by element in the order of the structure's list, and are given only where an element's atoms differ by 0.05 e or more.", "A Bader charge is not an oxidation state: in a salt it's usually smaller, and in an alloy it also counts how the atoms share the space.", "Our own script averages the atoms' charges, and gives any maximum of the density on a bond between two like atoms of a non-metal or metalloid to those atoms.", "Electrons between the atoms, as in an electride, count as an atom's unless the density has a maximum there.", "The values leave out spin–orbit coupling."], "structure": {"cell": {"a": 6.408, "b": 3.742, "c": 7.154, "beta": 91.22}, "sites": [["Hf", "1a", 0, 0, 0], ["Hf", "1b", 0.4489, 0.5, 0.5287], ["Zr", "1a", 0.5057, 0, 0.1506], ["Ni", "1a", 0.6108, 0, 0.78], ["Ni", "1b", 0.348, 0.5, 0.8936], ["Pd", "1a", 0.1202, 0, 0.4101], ["Pd", "1b", 0.8247, 0.5, 0.2789], ["P", "1a", 0.2423, 0, 0.7293], ["P", "1a", 0.7282, 0, 0.4816], ["P", "1b", 0.2179, 0.5, 0.1964], ["P", "1b", 0.7139, 0.5, 0.937]], "relaxed_in": "r²SCAN", "starting_structure": "a calculated one from the Open Quantum Materials Database"}, "values": {"mean_charges_e": {"Hf": 1.79, "Zr": 1.68, "Ni": -0.13, "Pd": -0.4, "P": -1.05}, "charges_of_unlike_sites_e": {"Pd1": -0.34, "Pd2": -0.46, "P1": -0.92, "P2": -0.93, "P3": -1.25, "P4": -1.08}, "mean_basin_volumes_Å3": {"Hf": 13.1, "Zr": 12.8, "Ni": 11.9, "Pd": 17.3, "P": 18.6}}, "ground_state": {"method": "r²SCAN", "program": "our DFT code", "energy_above_hull_meV_per_atom": 46, "magnetic_order": "none"}, "run_times": {"this_property": ["Our DFT code, r²SCAN single point with Bader charges (11 atoms, 512 k-points): 32 s on 16 vCPUs (AMD EPYC)."]}}